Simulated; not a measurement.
{"formula": "Ca2Pt4ZnSn3", "space_group": "P-4m2", "property": "Mössbauer parameters", "of": {"nucleus": "119Sn"}, "method": {"name": "r²SCAN", "program": "dft", "known_error": "In our tests its isomer shifts missed 27 measured ones by 0.12 mm/s on average, and its splittings were typically a quarter off, and too large for tin(II)."}, "notes": ["The parameters are for atoms at rest. Velocities are for the γ ray of 23.87 keV. The splitting has the sign of eQVzz, for the excited level's tabulated quadrupole moment Q of −132 mb (Stone, IAEA, INDC(NDS)-0833, 2021). A site's number counts its element's sites in the structure's order.", "The isomer shift is against CaSnO₃ or SnO₂, from the density at the nucleus by a straight line that is fitted to the measured shifts of 27 sites. How well it ranks similar crystals hasn't been tested.", "Spin–orbit coupling is left out, which can move the gradients at and beside Pt and Sn. In our tests it moved some heavy elements' by next to nothing, and Bi's in Bi₂Se₃ by over half."], "structure": {"cell": {"a": 4.366, "c": 11.17}, "sites": [["Ca", "2g", 0, 0.5, 0.2571], ["Pt", "1a", 0, 0, 0], ["Pt", "1b", 0.5, 0.5, 0], ["Pt", "2g", 0, 0.5, 0.6326], ["Zn", "1c", 0.5, 0.5, 0.5], ["Sn", "1d", 0, 0, 0.5], ["Sn", "2g", 0, 0.5, 0.8651]], "relaxed_in": "r²SCAN", "starting_structure": "a calculated one from the Alexandria database"}, "values": {"sites": {"Sn1": {"isomer_shift_mm_per_s": 1.63, "quadrupole_splitting_mm_per_s": 0.48, "Vzz_1e21_V_per_m2": -5.74, "asymmetry": 0, "Vzz_axis": "along c"}, "Sn2": {"isomer_shift_mm_per_s": 1.6, "quadrupole_splitting_mm_per_s": 0.55, "Vzz_1e21_V_per_m2": -6.66, "asymmetry": 0.12, "Vzz_axis": "along c (towards a neighbouring Pt)"}}, "mean_isomer_shift_mm_per_s": 1.61}, "ground_state": {"method": "r²SCAN", "program": "dft", "energy_above_hull_meV_per_atom": 67, "magnetic_order": "none"}, "notes_on_the_results": {"notes": ["By Löwdin's projections, Sn1's valence shell holds 1.48 s and 3.13 p electrons, of which the p orbital along the axis of Vzz holds 1.06 electrons, and the two across it 1.04 each on average; Sn2's valence shell holds 1.43 s and 2.95 p electrons, of which the p orbital along the axis of Vzz holds 0.99 electrons, and the two across it 0.98 each on average. These counts move charge from anions to cations, so they compare only between sites with like neighbours, and to about 0.03 electron. In our tests an imbalance of under 0.2 electron followed the gradient poorly. In a few test crystals an s electron was worth about +3.6 mm/s of shift, and a p electron −0.4."]}, "run_times": {"this_property": ["r²SCAN single point with electric field gradients (10 atoms, 1,960 k-points): 24 s on 16 vCPUs (AMD EPYC).", "r²SCAN single point with electric field gradients (10 atoms, 864 k-points): 53 s on 4 vCPUs (AMD EPYC).", "r²SCAN single point (10 atoms, 384 k-points): 44 s on 4 vCPUs (AMD EPYC).", "Together these used 13 vCPU-minutes."]}}